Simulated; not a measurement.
{"formula": "CaPd2", "space_group": "Fd-3m", "property": "Bader charges", "method": {"name": "r²SCAN, with Bader's analysis of the density", "program": "our DFT code", "known_error": "In our tests on over 100 crystals, our DFT code's and VASP's mean charges of an element differed by 0.01 e in the median, and by about 0.3 e at most, in perchlorates, where our DFT code's match a calculation with all the electrons."}, "notes": ["A Bader charge is not an oxidation state: in a salt it's usually smaller, and in an alloy it also counts how the atoms share the space.", "Our own script averages the atoms' charges, and gives any maximum of the density on a bond between two like atoms of a non-metal or metalloid to those atoms.", "Electrons between the atoms, as in an electride, count as an atom's unless the density has a maximum there."], "caution": "The crystal's structure or ground state is in some doubt; see the notes after the results.", "structure": {"origin_choice": 2, "cell": {"a": 7.669}, "sites": [["Ca", "8a", 0.125, 0.125, 0.125], ["Pd", "16d", 0.5, 0.5, 0.5]], "relaxed_in": "r²SCAN", "starting_structure": "a calculated one from the Materials Project"}, "values": {"mean_charges_e": {"Ca": 1.38, "Pd": -0.69}, "mean_basin_volumes_Å3": {"Ca": 13.6, "Pd": 21.4}}, "ground_state": {"method": "r²SCAN", "program": "our DFT code", "energy_above_hull_meV_per_atom": 0, "magnetic_order": "none"}, "notes_on_the_results": {"notes": ["The remaining notes are on the crystal's structure and ground state.", "Learned potentials relaxed some other structures of this formula and put them higher, and DFT didn't calculate them, so one may still be lower."]}, "run_times": {"this_property": ["Our DFT code, r²SCAN single point with Bader charges (6 atoms, 9×9×9 k-mesh): 5 s on 4 vCPUs (AMD EPYC)."]}}